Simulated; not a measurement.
{"formula": "Na2Zn3(SeO3)4", "space_group": "C2/c", "property": "relaxed structure and ground state", "method": {"name": "PBE", "program": "VASP 6.6.1", "in_general": "The crystal is relaxed with density functional theory in VASP, a plane-wave PAW code, using PBE, a GGA functional, with spin. DFT starts from a learned potential's guess (PET-MAD or PET-OMat) where that lies near the starting structure, and from the starting structure too where the guess goes far. A few collinear magnetic orders are tried wherever a moment survives, and the relaxation keeps the starting symmetry unless such an order lowers it. All this is at 0 K, for perfectly ordered crystals, without zero-point energy, spin–orbit coupling, a Hubbard U or long-range dispersion forces. VASP gives the energies, forces and stresses, and our own optimiser moves the atoms and the cell, with the stress corrected for the finite cutoff."}, "structure": {"cell": {"a": 12.705, "b": 6.788, "c": 14.953, "beta": 89.94}, "sites": [["Na", "8f", 0.1278, 0.1348, 0.4657], ["Zn", "4e", 0, 0.2405, 0.25], ["Zn", "8f", 0.0116, 0.3067, 0.8693], ["Se", "8f", 0.1365, 0.3307, 0.0684], ["Se", "8f", 0.1775, 0.0938, 0.7334], ["O", "8f", 0.0326, 0.4123, 0.1421], ["O", "8f", 0.0613, 0.2121, 0.9881], ["O", "8f", 0.0954, 0.0931, 0.6408], ["O", "8f", 0.1344, 0.2988, 0.7902], ["O", "8f", 0.1255, 0.1015, 0.2956], ["O", "8f", 0.1776, 0.4577, 0.5222]], "relaxed_in": "PBE", "starting_structure": "a measured one from the Crystallography Open Database", "before_relaxation": {"space_group": "C2/c", "cell": {"a": 12.141, "b": 6.731, "c": 14.552, "beta": 90.17}, "sites": [["Na", "8f", 0.1274, 0.1345, 0.463], ["Zn", "4e", 0, 0.2201, 0.25], ["Zn", "8f", 0.005, 0.3173, 0.8678], ["Se", "8f", 0.1392, 0.3296, 0.0681], ["Se", "8f", 0.1821, 0.1061, 0.7315], ["O", "8f", 0.0286, 0.393, 0.1397], ["O", "8f", 0.0703, 0.2133, 0.9828], ["O", "8f", 0.1, 0.0855, 0.6373], ["O", "8f", 0.1248, 0.3113, 0.7776], ["O", "8f", 0.1312, 0.0825, 0.2971], ["O", "8f", 0.1694, 0.4487, 0.5275]]}}, "values": {"volume_Å3_per_atom": 15.35, "density_g_per_cm3": 3.86, "formation_energy_eV_per_atom": -1.191, "band_gap_eV": 3.64, "least_direct_gap_eV": 3.65, "magnetic_order": "none"}, "measured": ["Measured at 293 K: a = 12.141 Å, b = 6.731 Å, c = 14.552 Å and β = 90.17° (Lü et al., Journal of Solid State Chemistry, 2016; COD 1560651). The relaxed volume is 8.4% larger. In the measured cell, the relaxed fractional coordinates put every atom within 0.24 Å of its measured place."], "notes_on_the_results": {"notes": ["Relaxed Na₂Zn₃(SeO₃)₄: space group C2/c, 42 atoms in the primitive cell, 15.35 Å³ per atom, 3.86 g/cm³", "Neighbours: Na has 7 O (6 at 2.43 to 2.67 and 1 at 3.21 Å) [1 more O at 3.60 Å]. Zn1 and Zn2 have 4 O at 1.96 to 2.03 Å [ZnO₄ tetrahedron, angles 93 to 123°]. Se1 and Se2 have 3 O at 1.68 to 1.81 Å [SeO₃ trigonal pyramid]. O1 has 1 Se at 1.81 Å, 2 Zn at 2.00 and 2.03 Å and 1 Na at 3.21 Å. O2 has 1 Se at 1.73 Å, 1 Zn at 1.99 Å (Se–O–Zn 130°) and 2 Na at 2.52 and 2.55 Å. O3 and O5 have 1 Se at 1.73 to 1.75 Å, 1 Zn at 1.98 to 1.99 Å (Se–O–Zn 118 to 119°) and 1 Na at 2.55 to 2.67 Å. O4 has 1 Se at 1.72 Å and 1 Zn at 1.96 Å (Se–O–Zn 125°). O6 has 1 Se at 1.68 Å and 2 Na at 2.43 and 2.56 Å. The shortest Na–Zn distance is 3.25 Å, Na–Se 3.51 Å, Zn–Zn 3.56 Å and Na–Na 3.63 Å.", "Formation energy: −1.191 eV per atom, from bcc Na (space group Im-3m), hcp Zn (space group P6_3/mmc), trigonal Se (space group P3_121) and O₂ molecules.", "Magnetism: no moments survive from a start with parallel spins.", "Band gap (PBE): 3.64 eV, indirect, from the zone-boundary point k = (1, 0, 0) to a point near k = (0.87, 0, −0.3). At their nearest, the two edges' k-points lie 0.14 Å⁻¹ apart. The least direct gap is 3.65 eV, at a point near k = (0.93, 0, −0.14). Here k is in the reciprocal axes of the conventional cell."]}, "run_times": {"this_calculation": ["The learned potential PET-MAD, first guess at the structure, which DFT may not use (42 atoms): 13 s on 4 vCPUs (Intel Xeon).", "VASP, PBE single point, 2 runs (42 atoms): 2.2 min (9 k-points, spin-polarised, light settings) and 4.5 min (30 k-points) on 32 vCPUs (AMD EPYC).", "The learned potential PET-OMat, finite-difference Hessian to precondition DFT's relaxation (42 atoms): 19 s on 4 vCPUs (AMD EPYC).", "VASP, PBE relaxation (42 atoms, 9 k-points, 7 steps): 7.4 min on 32 vCPUs (AMD EPYC).", "VASP, PBE single point with band energies (42 atoms, 16 k-points, bands at 70 k-points): 15 min on 32 vCPUs (AMD EPYC).", "Together these used 16 vCPU-hours."]}}